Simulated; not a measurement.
{"formula": "Ba3AgFe2O9", "space_group": "P-3m1", "property": "magnetic ground state among collinear orders", "method": {"name": "r²SCAN+U (U = 2.5 eV on Fe)", "program": "dft", "known_error": "On oxides and halides with a U in our tests, it told rightly whether a magnet has a net moment or is an antiferromagnet in 158 of 184, missed measured ordered moments by 0.3 μB on average, and gave an order to 10 of 11 that really have none. Its competing phases and elements may have used any of our builds. Put on one zero, their energies agreed within 0.13 meV per atom in nine of ten, but about one magnetic run in fifty ended in another state."}, "notes": ["The moments are spins alone, and a site's is that within a sphere whose radius is about 0.4 of its atom's shortest bond.", "A label such as O2 counts that element's sites, in the structure's order."], "caution": "Some of these results are doubtful; see the notes after them.", "structure": {"cell": {"a": 5.678, "c": 6.955}, "sites": [["Ag", "1a", 0, 0, 0], ["Ba", "1b", 0, 0, 0.5], ["Ba", "2d", "1/3", "2/3", 0.1671], ["Fe", "2d", "1/3", "2/3", 0.6636], ["O", "3f", 0.5, 0, 0.5], ["O", "6i", 0.1742, 0.8258, 0.82]], "relaxed_in": "r²SCAN+U (U = 2.5 eV on Fe)", "starting_structure": "a calculated one from the Alexandria database"}, "values": {"magnetic_order": "antiferromagnetic", "kind_of_order_is_decided_in_this_method": true, "net_moment_μB_per_formula_unit": 0.0, "site_moments_μB": {"Fe": [3.39, -3.39], "O2": [0.1, -0.1]}, "list_of_orders": [{"order": "the ground state's order (spins opposed in none of the Fe–Fe pairs at 4.00 Å, none at 5.68 Å and all at 5.72 Å)", "energy_meV_per_magnetic_atom": -146}, {"order": "spins opposed in 1/3 of the Fe–Fe pairs at 4.00 Å, 2/3 at 5.68 Å and 1/3 at 5.72 Å", "energy_meV_per_magnetic_atom": -89}, {"order": "spins opposed in 2/3 of the Fe–Fe pairs at 4.00 Å, 2/3 at 5.68 Å and 1/3 at 5.72 Å", "energy_meV_per_magnetic_atom": -51}, {"order": "spins opposed in 1/3 of the Fe–Fe pairs at 4.00 Å, 2/3 at 5.68 Å and 2/3 at 5.72 Å", "energy_meV_per_magnetic_atom": -20}, {"order": "spins opposed in all of the Fe–Fe pairs at 4.00 Å, none at 5.68 Å and all at 5.72 Å", "energy_meV_per_magnetic_atom": -9.8}, {"order": "parallel spins", "energy_meV_per_magnetic_atom": 0}]}, "ground_state": {"method": "r²SCAN+U", "program": "dft", "energy_above_hull_meV_per_atom": 80}, "notes_on_the_results": {"notes": ["By their coarse meshes of k-points, the list's energies can be several meV off.", "Spins are parallel out to 5.68 Å, and opposed in all of the Fe–Fe pairs at 5.71 Å and in 2/5 at 6.95 Å. The spins form (001) layers 2.3 to 4.7 Å apart, two up and two down. The pairs that O bridges at over 140° are Fe–O–Fe at 3.99 Å (180°), all parallel.", "This is the lowest state found from 16 collinear starts. The list's distances and energies, per Fe, are from rougher runs with fewer k-points, on the structure relaxed from parallel spins. With the two compared states relaxed and with the full k-points, this state lies 143 meV per Fe below parallel spins. The list leaves out further states, from −4.6 up.", "The electrons with a U may settle in several states, and this is the lowest that a search found in this cell.", "The crystal comes out as a metal with its U, which suits insulators: a U favours moments, and an order of charges or orbitals that would open a gap can be missed."]}}